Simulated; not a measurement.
{"material": "amorphous Al₂O₃", "defect": "S in place of Al", "method": "These results are calculated by density functional theory, in the hybrid HSE06 unless a key names another functional. The film is modelled by 6 periodic cells, with no surface, which were chosen from 8 for a low energy and a wide gap. First the learned potential PET-MAD-S 1.6 quenched them from the melt at about 60 K/ps, with springs to keep hot anions from pairing. r²SCAN then aged each by keeping whichever of over 100 local disturbances lowered it, and r²SCAN+rVV10 relaxed it to zero stress. Plain r²SCAN then relaxed its atoms once more. Each site is a random Al atom of a cell. The film only relaxes about the defect, and isn't melted or annealed with it, so an impurity that was there during growth may be bonded otherwise. Our plane-wave PAW DFT code relaxed each charge at fixed volume and spin, first in r²SCAN (500 eV) from distorted starts and from the neighbouring charges' structures, and then in HSE06 (450 eV) from the best of those, at the k-point (¼, ¼, ¼), with Γ too for the band edges. Spin–orbit coupling and zero-point motion are left out. Charged cells have Kumagai and Oba's correction, and vertical levels that of Gake et al., both in our own code, with the film's dielectric constants from perturbation theory in r²SCAN, at Γ in one to three of its cells.", "known_error": "In our tests, mostly on vacancies, H and main-group guests in oxides and nitrides, a site's thermodynamic level in HSE06 moved by 0.05 eV in VASP at the same structures (root mean square), by 0.2 in a cell four times as large, and by 0.2 with 60% more starts, which moved a mean of six sites by 0.1. Most hardly moved, and a few by 1 eV or more. Those starts moved HSE06's vertical levels by 0.4 eV, and formation energies in both HSE06 and r²SCAN by 0.2, apart from two sites in Si₃N₄. Where we compared them, HSE06's gaps of such cells lay from about 1.5 eV under measured ones (SiO₂ and AlN) to about 1 over (Nb₂O₅), so whether a level near an edge is in a real film's gap isn't settled.", "check_against_measurements": "In HSE06, eleven vertical levels in amorphous oxides were 0.9 eV from measured absorption, photoemission and detrapping energies (root mean square), which misses our bar of 0.6, though an absorption also has the attraction that these leave out. The error in a change was 1.2 eV, against 2.1 for predicting none. HSE06's thermodynamic levels in two silicate glasses failed against redox potentials in melts: under 80% of pairs were in order, and changes were worse than predicting none. A melt compensates each charge and these cells don't, and the errors follow the defect's charge, by about 1 eV for each unit.", "definitions": "A level is the Fermi level at which two relaxed charges are equal in energy, whatever barrier lies between them. A vertical level keeps the atoms of its first charge, and has no attraction between electron and hole. Each method's edges are its own highest filled and lowest empty levels of the same cell with nothing added. They can be tail states, and they and the film's own traps can lie on the miscoordinated atoms that a fast quench leaves. U is the level at which a charge gains an electron less that at which it loses one. It is given only at sites where every carrier is on or beside the defect, and the spin on the S changes in both steps with no bond between anions made or broken, so its mean needn't be the difference of the mean levels. A carrier counts as spread if under about half of it lies in a sphere of 15 atoms' volume. So small a cell can't hold a shallow, hydrogen-like state. A state with no unpaired electron is spin-restricted. Each method has its own state of each charge, which is the lowest that it found, except that one with a spread carrier has to be 0.7 eV lower to count, and one with a carrier trapped elsewhere 0.5 eV. Charges that weren't tried can be lower, as the film itself can trap further carriers. A bond is any contact within 0.45 Å of the covalent radii's sum that no third atom bridges at over 80°. Formation energies have the Fermi level at the method's own valence edge, and exchange atoms with orthorhombic S₈ and fcc Al. They leave out what the glass itself gained, where undoing the defect shows a gain. If the S held all the change, its formal valence would be the charge plus 3. An atom's spin or share is that in its Voronoi cell.", "charges_tried": ["+3", "+2", "+1", "0"], "site": "5 of 6", "place_angstrom": [5.57, 2.21, 2.63], "bonds_of_the_Al_that_was_there_in_r2scan": "O at 1.77, O at 1.80, O at 1.90, O at 1.92, O at 1.93 Å", "the_host_cells_atoms_by_number_of_bonds_in_r2scan": {"Al": {"4": 24, "5": 18, "6": 2}, "O": {"2": 4, "3": 58, "4": 4}}, "structure_before_relaxing_made_from_the_r2scan_host": {"lattice_angstrom": [[10.76, 0.053, -0.124], [0.053, 10.451, 0.085], [-0.123, 0.085, 10.452]], "positions_angstrom": {"Al1": [6.56, 7.58, 10.44], "Al2": [8.26, 2.24, 7.97], "Al3": [1.29, 0.27, 4.81], "Al4": [3.82, 8.8, 1.04], "Al5": [1.55, 2.89, 6.32], "Al6": [9.18, 9.46, 0.87], "Al7": [4.74, 8.93, 8.48], "Al8": [1.46, 7.59, 5.53], "Al9": [5.71, 5.03, 8.74], "Al10": [4.79, 2.95, 6.31], "Al11": [0.52, 2.79, 3.82], "Al12": [7.01, 4.79, 1.19], "Al13": [9.42, 7.19, 7.05], "Al14": [5.37, 8.27, 4.06], "Al15": [2.75, 3.85, 2.06], "Al16": [10.48, 10.25, 8.64], "Al17": [10.44, 5.08, 5.86], "Al18": [2.83, 6.94, 2.74], "Al19": [4.54, 10.47, 5.92], "Al20": [7.46, 10.22, 8.78], "Al21": [10.41, 4.63, 1.31], "Al22": [8.62, 9.51, 6.16], "Al23": [3.4, 6.16, 10.21], "Al24": [3.14, 4.82, 4.74], "Al25": [3.12, 3.59, 9.37], "Al26": [5.78, 2.25, 10.0], "Al27": [2.93, 1.21, 8.31], "Al28": [8.92, 5.18, 9.27], "Al29": [6.13, 7.31, 6.44], "Al30": [8.54, 0.95, 3.16], "Al31": [6.01, 5.14, 3.85], "Al32": [3.06, 6.56, 7.48], "Al33": [6.32, 10.14, 1.97], "Al34": [1.05, 0.19, 1.58], "Al35": [1.97, 8.87, 8.66], "Al36": [7.49, 4.44, 6.65], "Al37": [0.41, 7.01, 9.93], "Al38": [7.26, 1.35, 5.45], "Al39": [3.32, 0.72, 3.01], "Al40": [8.61, 3.69, 3.66], "Al41": [7.81, 7.52, 2.64], "Al42": [0.09, 2.44, 9.64], "Al43": [0.0, 8.19, 3.4], "O44": [5.49, 1.46, 5.67], "O45": [1.37, 1.04, 3.14], "O46": [6.76, 8.82, 3.2], "O47": [6.01, 1.39, 1.1], "O48": [0.59, 1.65, 5.54], "O49": [2.71, 6.13, 5.79], "O50": [1.42, 7.17, 3.69], "O51": [3.29, 5.27, 3.04], "O52": [8.05, 2.66, 6.27], "O53": [7.42, 4.56, 4.71], "O54": [8.45, 0.11, 4.7], "O55": [7.04, 1.45, 9.08], "O56": [8.14, 3.91, 8.41], "O57": [0.55, 8.76, 9.71], "O58": [2.18, 8.19, 7.05], "O59": [5.66, 6.67, 4.78], "O60": [8.12, 8.06, 0.96], "O61": [2.06, 6.72, 9.09], "O62": [5.58, 8.93, 0.88], "O63": [3.78, 5.03, 8.49], "O64": [10.69, 9.37, 1.88], "O65": [9.83, 6.63, 8.74], "O66": [9.94, 9.14, 7.24], "O67": [5.09, 0.41, 3.1], "O68": [5.96, 3.98, 10.24], "O69": [1.73, 2.61, 9.02], "O70": [7.2, 2.04, 3.66], "O71": [0.63, 9.15, 4.82], "O72": [3.06, 0.19, 4.79], "O73": [4.6, 7.49, 7.51], "O74": [3.69, 2.42, 2.53], "O75": [8.96, 9.92, 9.63], "O76": [0.31, 1.04, 0.32], "O77": [3.44, 9.02, 9.66], "O78": [9.87, 1.58, 8.32], "O79": [6.56, 5.89, 7.41], "O80": [1.49, 0.12, 8.21], "O81": [6.68, 6.2, 2.35], "O82": [2.82, 10.17, 1.64], "O83": [3.09, 4.43, 0.42], "O84": [3.17, 2.38, 6.88], "O85": [5.46, 9.03, 5.64], "O86": [3.96, 8.22, 3.06], "O87": [7.87, 7.94, 6.38], "O88": [8.11, 0.08, 1.75], "O89": [8.69, 4.37, 1.95], "O90": [10.12, 4.03, 10.1], "O91": [0.2, 6.18, 1.0], "O92": [7.58, 5.92, 10.23], "O93": [5.14, 6.53, 10.01], "O94": [4.21, 10.43, 7.67], "O95": [2.98, 7.2, 1.03], "O96": [8.94, 5.47, 6.64], "O97": [10.19, 4.22, 4.36], "O98": [4.72, 4.14, 5.0], "O99": [0.75, 4.2, 7.04], "O100": [7.59, 0.22, 7.0], "O101": [0.03, 6.78, 6.06], "O102": [9.26, 7.51, 3.5], "O103": [5.93, 3.94, 2.46], "O104": [5.82, 3.59, 7.51], "O105": [4.11, 2.1, 9.4], "O106": [0.99, 3.67, 2.22], "O107": [6.44, 8.82, 8.99], "O108": [2.01, 3.51, 4.68], "O109": [9.7, 2.19, 3.15], "S110": [5.57, 2.21, 2.63]}}, "gap_in_hse06_ev": 5.31, "gap_in_r2scan_ev": 4.22, "levels": [{"charges": "+3/+2", "above_valence_edge_in_hse06_ev": 1.89, "below_conduction_edge_in_hse06_ev": 3.42, "above_valence_edge_in_r2scan_ev": 0.77}, {"charges": "+2/+1", "above_valence_edge_in_hse06_ev": 0.28, "below_conduction_edge_in_hse06_ev": 5.03, "above_valence_edge_in_r2scan_ev": -0.49}, {"charges": "+1/0", "above_valence_edge_in_hse06_ev": 3.76, "below_conduction_edge_in_hse06_ev": 1.55, "above_valence_edge_in_r2scan_ev": 2.85}, {"charges": "+3/+1", "above_valence_edge_in_hse06_ev": 1.08, "below_conduction_edge_in_hse06_ev": 4.23, "above_valence_edge_in_r2scan_ev": 0.14}], "vertical_levels": [{"from_charge": "+2", "to_charge": "+3", "above_valence_edge_in_hse06_ev": -1.58, "below_conduction_edge_in_hse06_ev": 6.89, "notes_on_hse06": ["Here it lies within the valence band."]}, {"from_charge": "+2", "to_charge": "+1", "above_valence_edge_in_hse06_ev": 2.65, "below_conduction_edge_in_hse06_ev": 2.67}, {"from_charge": "0", "to_charge": "+1", "above_valence_edge_in_hse06_ev": 0.09, "below_conduction_edge_in_hse06_ev": 5.22}], "u_by_charge_in_hse06_ev": {"+2": -1.61, "+1": 3.48}, "states_in_hse06": [{"charge": "+3", "unpaired_electrons": 0, "lowest_of_the_charges_tried_at_fermi_levels": "below 1.08 eV", "formation_energy_in_r2scan_ev": 5.06, "correction_included_in_hse06_ev": 1.92, "bonds_of_the_added_S": "O at 1.43, O at 1.46, O at 1.47, O at 1.56 Å", "unpaired_electrons_tried_in_either_method": [0], "starts": {"HSE06": 1, "r²SCAN": 13}, "largest_force_ev_per_angstrom": 0.023, "relaxed_positions_of_atoms_that_moved_over_0.15_angstrom": {"Al1": [6.78, 7.42, 10.11], "Al3": [1.33, 0.21, 5.01], "Al4": [3.59, 8.99, 0.71], "Al6": [8.99, 9.38, 0.99], "Al11": [0.62, 2.63, 3.77], "Al12": [7.26, 4.8, 0.99], "Al13": [9.58, 7.28, 7.11], "Al14": [5.25, 8.28, 4.29], "Al15": [2.64, 4.08, 1.96], "Al16": [10.51, 10.31, 8.9], "Al19": [4.65, 10.55, 6.07], "Al25": [2.97, 3.7, 9.3], "Al26": [5.68, 2.47, 9.57], "Al28": [9.1, 5.13, 8.98], "Al30": [8.75, 0.88, 3.16], "Al31": [5.97, 5.13, 4.11], "Al33": [6.29, 10.0, 1.96], "Al34": [0.75, 0.39, 1.8], "Al35": [1.86, 8.88, 8.51], "Al36": [7.65, 4.44, 6.71], "Al38": [7.39, 1.42, 5.39], "Al39": [3.15, -0.17, 3.19], "Al41": [7.55, 7.36, 2.67], "O45": [1.69, 0.9, 3.32], "O46": [6.45, 8.69, 3.14], "O47": [5.72, 1.66, 1.02], "O53": [7.49, 4.68, 4.81], "O55": [7.0, 1.39, 9.22], "O56": [8.04, 3.84, 8.5], "O60": [7.77, 8.06, 1.01], "O62": [5.25, 9.42, 0.77], "O64": [10.47, 9.41, 1.97], "O67": [4.88, 0.75, 2.93], "O69": [1.64, 2.69, 8.85], "O70": [7.83, 2.22, 3.78], "O72": [3.12, -0.04, 5.03], "O74": [3.56, 2.48, 1.92], "O75": [8.91, 9.84, 9.75], "O76": [0.38, 0.92, 0.18], "O77": [3.36, 8.93, 9.44], "O79": [6.53, 5.72, 7.36], "O81": [6.62, 5.78, 2.44], "O82": [2.52, 9.97, 1.65], "O83": [3.03, 4.58, 0.34], "O85": [5.6, 9.12, 5.76], "O86": [3.73, 8.48, 3.45], "O88": [7.91, 0.1, 1.81], "O92": [7.8, 5.93, 10.12], "O94": [4.36, 10.54, 7.8], "O95": [3.21, 7.28, 1.09], "O96": [9.14, 5.36, 6.92], "O97": [10.18, 4.01, 4.36], "O98": [4.74, 4.24, 5.18], "O99": [1.0, 4.33, 6.85], "O101": [-0.06, 6.76, 5.89], "O102": [9.08, 7.47, 3.38], "O103": [5.6, 3.18, 2.88], "O104": [5.62, 3.34, 7.88], "O105": [3.94, 2.19, 9.48], "O108": [2.12, 3.43, 4.55], "O109": [10.25, 1.57, 2.69], "S110": [4.96, 2.11, 2.18]}}, {"charge": "+2", "unpaired_electrons": 1, "carriers": "on or beside the defect", "formation_energy_in_r2scan_ev": 5.84, "correction_included_in_hse06_ev": 0.89, "bonds_of_the_added_S": "O at 1.49, O at 1.50, O at 1.54, O at 2.08 Å", "atoms_with_most_spin": [{"atom": "S110", "spin": 0.38}, {"atom": "O67", "spin": 0.29, "from_the_added_atom_angstrom": 2.1, "bonds": "Al at 1.79, Al at 1.82, S at 2.08 Å"}, {"atom": "O103", "spin": 0.17, "from_the_added_atom_angstrom": 1.5, "bonds": "S at 1.54, Al at 2.00, Al at 2.28 Å"}], "other_minima": [{"uncorrected_energy_over_this_in_hse06_ev": 0.36, "unpaired_electrons": 1}], "unpaired_electrons_tried_in_either_method": [1], "starts": {"HSE06": 2, "r²SCAN": 22}, "largest_force_ev_per_angstrom": 0.004, "relaxed_positions_of_atoms_that_moved_over_0.15_angstrom": {"Al1": [6.78, 7.42, 10.14], "Al3": [1.34, 0.21, 4.98], "Al4": [3.67, 9.0, 0.73], "Al6": [9.02, 9.44, 0.96], "Al11": [0.62, 2.64, 3.78], "Al12": [7.19, 4.79, 1.04], "Al13": [9.55, 7.26, 7.08], "Al14": [5.3, 8.3, 4.21], "Al15": [2.67, 4.08, 1.99], "Al16": [10.49, 10.29, 8.82], "Al19": [4.65, 10.51, 6.04], "Al26": [5.69, 2.48, 9.57], "Al28": [9.06, 5.13, 9.0], "Al30": [8.74, 0.88, 3.14], "Al34": [0.8, 0.39, 1.8], "Al35": [1.88, 8.88, 8.53], "Al38": [7.36, 1.42, 5.36], "Al39": [3.23, -0.15, 3.19], "Al41": [7.65, 7.43, 2.61], "O45": [1.72, 0.91, 3.31], "O46": [6.52, 8.69, 3.09], "O47": [5.83, 1.76, 1.2], "O53": [7.47, 4.7, 4.77], "O60": [7.92, 8.05, 0.95], "O62": [5.34, 9.39, 0.72], "O64": [10.5, 9.43, 1.95], "O67": [4.93, 0.4, 3.04], "O69": [1.67, 2.67, 8.88], "O70": [7.77, 2.22, 3.74], "O72": [3.1, -0.06, 5.06], "O74": [3.73, 2.62, 2.19], "O76": [0.39, 0.95, 0.21], "O77": [3.37, 8.95, 9.46], "O79": [6.49, 5.72, 7.31], "O81": [6.69, 5.95, 2.38], "O82": [2.55, 9.97, 1.64], "O83": [3.05, 4.57, 0.36], "O85": [5.62, 9.08, 5.73], "O86": [3.73, 8.44, 3.47], "O88": [7.91, 0.1, 1.8], "O92": [7.76, 5.89, 10.12], "O94": [4.37, 10.52, 7.77], "O95": [3.24, 7.29, 1.09], "O96": [9.1, 5.39, 6.87], "O97": [10.16, 4.0, 4.35], "O99": [0.91, 4.28, 6.91], "O101": [-0.04, 6.75, 5.91], "O102": [9.13, 7.49, 3.41], "O103": [5.83, 3.75, 2.55], "O104": [5.6, 3.34, 7.86], "O105": [3.96, 2.15, 9.51], "O109": [10.25, 1.57, 2.72], "S110": [5.2, 2.36, 2.4]}}, {"charge": "+1", "unpaired_electrons": 0, "carriers": "on or beside the defect", "lowest_of_the_charges_tried_at_fermi_levels": "above 1.08 eV and below 3.76 eV", "formation_energy_in_r2scan_ev": 5.35, "correction_included_in_hse06_ev": 0.26, "bonds_of_the_added_S": "O at 1.53, O at 1.54, O at 1.57 Å", "unpaired_electrons_tried_in_either_method": [0, 2], "starts": {"HSE06": 1, "r²SCAN": 31}, "largest_force_ev_per_angstrom": 0.014, "relaxed_positions_of_atoms_that_moved_over_0.15_angstrom": {"Al1": [6.84, 7.35, 10.07], "Al3": [1.32, 0.19, 5.02], "Al4": [3.71, 9.02, 0.71], "Al6": [9.01, 9.44, 0.98], "Al11": [0.59, 2.64, 3.8], "Al12": [7.16, 4.76, 1.06], "Al14": [5.29, 8.44, 4.18], "Al15": [2.64, 4.07, 1.95], "Al16": [10.5, 10.28, 8.81], "Al18": [2.76, 7.07, 2.73], "Al19": [4.69, 10.53, 5.97], "Al23": [3.51, 6.26, 10.2], "Al28": [9.07, 5.1, 8.97], "Al30": [8.74, 0.89, 3.16], "Al33": [6.19, 10.11, 2.13], "Al34": [0.83, 0.37, 1.82], "Al35": [1.91, 8.89, 8.51], "Al38": [7.4, 1.48, 5.37], "Al39": [3.21, -0.28, 3.27], "Al40": [8.52, 3.85, 3.7], "Al41": [7.69, 7.41, 2.56], "O44": [5.63, 1.52, 5.6], "O45": [1.74, 0.85, 3.34], "O46": [6.58, 8.62, 3.05], "O47": [5.8, 1.69, 1.43], "O50": [1.27, 7.12, 3.61], "O53": [7.41, 4.69, 4.81], "O55": [6.97, 1.39, 9.3], "O56": [8.04, 3.78, 8.53], "O60": [7.95, 8.03, 0.89], "O62": [5.34, 9.55, 0.74], "O64": [10.51, 9.42, 1.95], "O67": [4.94, -0.01, 3.34], "O70": [7.77, 2.24, 3.74], "O72": [3.06, -0.1, 5.16], "O74": [3.75, 2.69, 2.19], "O76": [0.45, 0.97, 0.24], "O77": [3.41, 8.96, 9.44], "O81": [6.73, 5.97, 2.37], "O82": [2.57, 9.91, 1.68], "O83": [3.06, 4.56, 0.33], "O85": [5.67, 9.09, 5.78], "O86": [3.63, 8.32, 3.59], "O88": [7.92, 0.09, 1.84], "O91": [0.35, 6.14, 1.0], "O92": [7.81, 5.83, 10.16], "O93": [5.28, 6.5, 9.96], "O94": [4.4, 10.53, 7.73], "O95": [3.29, 7.31, 1.09], "O96": [9.04, 5.34, 6.93], "O97": [10.14, 4.0, 4.37], "O100": [7.69, 0.32, 7.17], "O101": [-0.07, 6.7, 5.94], "O102": [9.16, 7.45, 3.38], "O109": [10.27, 1.55, 2.75], "S110": [5.2, 2.49, 2.64]}}, {"charge": "0", "unpaired_electrons": 1, "carriers": "on or beside the defect", "lowest_of_the_charges_tried_at_fermi_levels": "above 3.76 eV", "formation_energy_in_r2scan_ev": 8.2, "bonds_of_the_added_S": "O at 1.54, O at 1.54 Å", "atoms_with_most_spin": [{"atom": "S110", "spin": 0.61}, {"atom": "O74", "spin": 0.16, "from_the_added_atom_angstrom": 1.5, "bonds": "S at 1.54, Al at 1.78 Å"}], "unpaired_electrons_tried_in_either_method": [1], "starts": {"HSE06": 1, "r²SCAN": 24}, "largest_force_ev_per_angstrom": 0.03, "relaxed_positions_of_atoms_that_moved_over_0.15_angstrom": {"Al2": [8.18, 2.13, 8.09], "Al3": [1.36, 0.17, 4.95], "Al4": [3.78, 8.82, 0.75], "Al6": [9.15, 9.62, 0.88], "Al9": [6.14, 5.07, 8.98], "Al10": [4.83, 2.93, 6.5], "Al13": [9.56, 7.28, 7.12], "Al14": [5.44, 8.45, 4.13], "Al15": [2.62, 3.99, 1.92], "Al19": [4.7, 10.5, 5.96], "Al25": [2.96, 3.64, 9.2], "Al26": [5.62, 2.44, 9.66], "Al28": [9.06, 5.19, 9.01], "Al30": [8.76, 0.93, 3.18], "Al31": [5.99, 5.11, 4.32], "Al34": [0.94, 0.38, 1.81], "Al36": [7.66, 4.46, 6.76], "Al38": [7.37, 1.46, 5.39], "Al39": [3.28, -0.37, 3.24], "Al40": [8.29, 3.97, 3.58], "Al41": [7.85, 7.52, 2.43], "O45": [1.83, 0.74, 3.31], "O47": [5.6, 1.36, 1.16], "O52": [7.93, 2.71, 6.44], "O53": [7.56, 4.79, 5.02], "O55": [6.95, 1.38, 9.25], "O56": [7.97, 3.84, 8.56], "O58": [2.06, 8.08, 6.99], "O60": [8.18, 8.2, 0.81], "O61": [2.05, 6.89, 9.14], "O63": [3.49, 5.07, 8.35], "O65": [9.92, 6.76, 8.8], "O67": [5.03, -0.09, 3.29], "O68": [5.99, 3.96, 10.5], "O69": [1.62, 2.63, 8.71], "O70": [7.79, 2.25, 3.8], "O72": [3.09, -0.2, 5.12], "O74": [3.56, 2.48, 2.04], "O76": [0.53, 1.14, 0.33], "O77": [3.45, 9.03, 9.48], "O79": [6.49, 5.7, 7.32], "O81": [6.64, 6.51, 1.66], "O82": [2.7, 9.85, 1.63], "O83": [2.95, 4.47, 0.28], "O85": [5.73, 9.09, 5.77], "O86": [3.79, 8.24, 3.49], "O87": [7.94, 7.86, 6.49], "O88": [7.99, 0.2, 1.78], "O89": [8.81, 4.44, 1.86], "O90": [10.21, 4.1, 9.98], "O92": [7.59, 5.87, 9.94], "O93": [5.15, 6.47, 9.82], "O94": [4.38, 10.51, 7.71], "O95": [3.26, 7.14, 1.06], "O96": [9.15, 5.36, 7.05], "O97": [10.0, 4.03, 4.34], "O98": [4.71, 4.18, 5.22], "O99": [0.84, 4.27, 6.85], "O100": [7.66, 0.28, 7.13], "O101": [-0.09, 6.74, 5.9], "O102": [9.28, 7.32, 3.3], "O103": [6.56, 4.37, 2.85], "O104": [5.56, 3.39, 8.02], "O105": [3.89, 2.1, 9.5], "O109": [10.32, 1.54, 2.82], "S110": [5.07, 2.31, 2.26]}}]}